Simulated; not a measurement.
{"formula": "Ba2Au4Ga3Ge", "space_group": "P-4m2", "property": "orbital make-up of the electronic states", "method": {"name": "r²SCAN, with Löwdin's projections of the states", "program": "our DFT code", "known_error": "In our tests on 61 crystals, our DFT code and VASP agreed within 0.05 eV on a centre and 1 point on a share nine times in ten, but another choice of orbitals often changes a share by 10 to 60% of itself, and typically moves a centre by 0.1 eV, or by 0.3 for an early metal's d and 0.7 for a metal's p."}, "notes": ["Our DFT code projects the states on free atoms' orbitals, made orthogonal by Löwdin's method, and our own script averages over energy, so counts and shares are approximate.", "A shell's centre is the mean energy of the middle 80% of its filled states, over all its element's atoms, and its marks are the means around their 10% and 90% points. Its count includes its share of the bonds, so a formally empty shell has one too.", "Energies are from the Fermi level, and states are counted down to −12 eV, or −17 for Ba 5p, Ga 4s, Ga 4p, Ge 4s and Ge 4p. A shell may have gaps between its marks, so its centre is a mean and needn't be a level. Weight in a distant band can pull a mark far out, and the centre too.", "Densities of states are of both spins, and are converged to about 5%, except beside narrow peaks and in dips. Those at the Fermi level are averaged over about 0.1 eV, so beside a steep edge they take in its tail.", "The rest of the states lies in shells that aren't named, such as most elements' outer s, or in no orbital, as between the atoms. Most metals' empty p shells aren't projected on, so their neighbours' counts and shares take in part of that weight.", "The empty d shell of Ba is projected on for the shares, and not for the counts.", "The d shell of Ba is wide enough to take in part of the neighbours' states, so its weight at the Fermi level can be too high.", "These states are calculated without spin–orbit coupling, which would split Au 5d and Ba 5p."], "values": {"filled_shells": {"Ba 5p": {"electrons_per_atom": 6.0, "centre_eV": -13.57, "lower_mark_eV": -13.7, "upper_mark_eV": -12.5}, "Au 5d": {"electrons_per_atom": 9.6, "centre_eV": -4.95, "lower_mark_eV": -6.0, "upper_mark_eV": -3.8}, "Ga 4s": {"electrons_per_atom": 1.5, "centre_eV": -6.14, "lower_mark_eV": -8.5, "upper_mark_eV": -1.5}, "Ga 4p": {"electrons_per_atom": 2.4, "centre_eV": -2.95, "lower_mark_eV": -7.4, "upper_mark_eV": -0.3}, "Ge 4s": {"electrons_per_atom": 1.7, "centre_eV": -8.24, "lower_mark_eV": -10.0, "upper_mark_eV": -2.8}, "Ge 4p": {"electrons_per_atom": 3.1, "centre_eV": -2.86, "lower_mark_eV": -6.6, "upper_mark_eV": -0.5}}, "states_at_the_fermi_level_per_eV_per_atom": 0.55, "mean_states_per_eV_per_atom_in_ranges_from_the_fermi_level": {"−1.5 to 0 eV": 0.42, "−0.3 to 0 eV": 0.45, "0 to 0.3 eV": 0.46, "0 to 1.5 eV": 0.41}, "shares_at_the_fermi_level_percent": {"Ga 4p": 44, "Ba 5d": 24, "Ge 4p": 9, "Au 5d": 9, "Ga 4s": 4, "Ge 4s": 1, "the rest": 9}, "states_at_the_fermi_level_per_eV_per_atom_of_its_element": {"Ba 5d": 0.67, "Au 5d": 0.12, "Ga 4s": 0.075, "Ga 4p": 0.82, "Ge 4s": 0.045, "Ge 4p": 0.48}}, "structure": {"cell": {"a": 4.712, "c": 10.29}, "sites": [["Ba", "2g", 0, 0.5, 0.2535], ["Au", "1a", 0, 0, 0], ["Au", "1b", 0.5, 0.5, 0], ["Au", "2g", 0, 0.5, 0.6253], ["Ga", "1c", 0.5, 0.5, 0.5], ["Ga", "2g", 0, 0.5, 0.8831], ["Ge", "1d", 0, 0, 0.5]], "relaxed_in": "r²SCAN", "starting_structure": "a calculated one from the Alexandria database"}, "ground_state": {"method": "r²SCAN", "program": "our DFT code", "energy_above_hull_meV_per_atom": 14, "magnetic_order": "none"}, "notes_on_the_results": {"notes": ["Within 1.5 eV of the Fermi level the density of states, per eV and atom and averaged over about 0.1 eV, is highest (0.57) at −0.05 eV. It stays above half of that from −1.93 to +1.18 eV, which reaches beyond those 1.5 eV. Within 1.5 eV of the Fermi level it is lowest (0.22) at the upper end of that range."]}, "run_times": {"this_property": ["Our DFT code, r²SCAN single point with density of states, 2 runs (10 atoms, 256 k-points, 1,372-point k-mesh for the density of states): 39 to 47 s each on 16 vCPUs (AMD EPYC).", "Of these, the runs added for the analysis of the shells (methods run: r²SCAN) used 10 vCPU-minutes.", "Of these, the runs added for the analysis of the Fermi level (methods run: r²SCAN) used 13 vCPU-minutes.", "A calculation may also rest on runs that weren't added for it."]}}